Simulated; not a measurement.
{"material": "amorphous SiO₂/largely crystalline HfO₂ with an oxide layer of 50% Dy and 50% Ti", "family": "dipole layers between amorphous silica and largely crystalline hafnia", "design": {"dopant": "Dy", "codopant": "Ti", "share": 50}, "added_cations_1e14_per_cm2": {"Dy": 3.63, "Ti": 3.63}, "method": "Learned potentials made this structure. NEP89 quenched the two films, and PET-MAD relaxed them, and then, with every mass set to 25 u, melted the middle of the stack at 5000 K, held it at 3200 K for 4.5 ps, cooled it to 1400 K in 9 ps and then to 100 K, and relaxed it. r²SCAN in our DFT code at 500 eV (PAW, Γ point, dipole correction) then relaxed it for up to 12 steps, towards 0.12 eV/Å. Atoms tagged 0 stayed where the potentials put them, and those tagged 2 moved as one body. The undoped stacks' and crystalline oxides' values were calculated beforehand in our DFT code, with the same PAW files. A threshold shift is the vacuum step of a blank, which is the same stack with a layer of HfO₂, less this stack's. The learned potential is poor for open 4f shells, so it melted Y in place of Dy, and only the DFT relaxation tells the two apart. There Dy is trivalent, with its 4f electrons held in the core, so their levels are left out of the gap.", "check_against_measurements": "This method missed its check: for six elements, differences between mean shifts were 0.32 V off, where 0.25 was allowed and predicting no change gives 0.44. That supports a large change's direction, and not its size. The other quantities are unchecked. Measured with Dy alone, in other stacks: about −0.25 V from a 1 nm cap, of which an unknown share reached the interface (Van Elshocht et al., Journal of Vacuum Science and Technology B 27, 209, 2009). Measured with Ti alone, in other stacks: about +0.25 V for 1 nm of its oxide (Maeng et al., Applied Physics Letters 96, 082905, 2010).", "limits": "There is no silicon channel, gate metal or fixed charge, and the layer was put at the interface by hand. The potentials have no explicit long-range electrostatics. PET-MAD's energies favour large dipoles more than r²SCAN's do, so it probably exaggerates differences between layers. The slab's free faces can set its gap. The melt's height is fixed by an assumed volume for each oxide, which the added thickness mostly repeats.", "note": "This is one small glass. Its step scatters from glass to glass by 0.6 to 1.2 V, depending on the layer, so only the mean of many is a prediction. A state's shares are as our DFT code divides it among the atoms, and another division would give other shares.", "caution": "Some of these results are doubtful; see the notes after them.", "zero_of_the_shifts": "The blank only adds HfO₂ to HfO₂, which should shift nothing, yet its vacuum step lies 0.26 ± 0.05 V from that of the stack with no layer, for an unknown cause. So the zero of these shifts is unsure by about that much, and those from the blank were mostly more negative than the measured ones. This layer's mean shift is negative from the blank and positive from the stack with no layer, so the calculation doesn't show which way it moves a threshold.", "threshold_shift_of_all_cells_V": {"mean": -0.219, "standard_error": 0.068, "cells": 127, "mean_from_the_stack_with_no_layer": 0.053}, "r2SCAN": {"vacuum_step_hafnia_less_silica_eV": -1.861, "slab_gap_eV": 3.6, "highest_filled_state_shares": {"O": 0.95, "Si": 0.0, "Hf": 0.03, "Dy": 0.01, "Ti": 0.01}, "lowest_empty_state_shares": {"O": 0.2, "Si": 0.0, "Hf": 0.04, "Dy": 0.0, "Ti": 0.76}, "threshold_shift_V": 0.69, "largest_force_left_eV_per_angstrom": 0.075, "dopants": {"Dy": {"effective_coordination_number": 5.14, "oxygen_bond_angstrom": 2.278, "share_of_its_oxygens_on_Si": 0.35, "share_of_its_oxygens_on_Hf": 0.53}, "Ti": {"effective_coordination_number": 4.82, "oxygen_bond_angstrom": 1.902, "share_of_its_oxygens_on_Si": 0.21, "share_of_its_oxygens_on_Hf": 0.68}}, "Si_O_Si_bridges": 44, "oxygens_on_one_Si": 8, "O_O_bonds": 0}, "structure_from_the_learned_potentials": {"cell_angstrom": [10.5, 10.5, 29.0], "elements": "O O O O O Si Si O O O O O O O Si O O Si O O O Si Si Si Si O O Si O O O Si O Si O O O O O O O Si O O O Si O Si O O Si Si O O Si O Si O O Si Si O O O Si O Si O O Si O Si Hf Hf Hf Hf Hf O O O O Hf O O Hf O Hf Hf Hf O O O O Hf O Hf O O O O O O O O O O O O O O O Hf Hf O Hf O Hf O O O Hf O Hf O O O O Hf O Hf O Hf Hf Hf O O O O O O O O O Hf O O Dy O Dy O Ti O Dy O Ti O Ti O O O O Dy O Ti O O", "tags": "1110111100111110000111101000101100000110110110000100000100101100011000012121212121222121221112221112222122112112122122121111221111112122122122111111111111111111111111", "positions_angstrom": [[2.897, 8.802, 12.965], [2.486, 9.866, 10.622], [2.31, 4.625, 9.955], [6.349, 4.383, 5.745], [6.907, 9.157, 9.031], [3.709, 7.399, 12.585], [2.105, 4.897, 11.526], [4.77, 7.777, 11.418], [3.03, 7.819, 6.098], [0.044, 4.913, 8.476], [10.496, 0.48, 9.664], [8.325, 4.242, 12.132], [8.129, 0.485, 10.665], [6.573, 6.126, 12.206], [1.852, 9.835, 12.128], [4.617, 9.996, 6.266], [5.6, 1.878, 5.752], [1.66, 4.864, 8.532], [2.139, 3.711, 7.5], [2.646, 6.346, 11.965], [7.31, 8.526, 11.544], [6.834, 4.602, 12.693], [2.601, 9.841, 9.006], [7.954, 4.515, 6.01], [6.275, 7.266, 11.152], [3.749, 8.804, 8.446], [10.024, 2.492, 7.431], [2.183, 3.877, 5.879], [5.685, 3.691, 12.03], [4.959, 3.397, 7.825], [0.402, 9.155, 12.201], [9.728, 4.81, 12.773], [3.728, 3.622, 5.449], [8.817, 10.15, 6.146], [9.662, 0.844, 5.414], [1.021, 2.878, 5.284], [1.15, 9.013, 8.444], [6.731, 4.585, 14.314], [6.486, 6.752, 9.607], [2.187, 6.271, 7.937], [0.504, 4.884, 11.772], [4.344, 2.782, 11.917], [5.723, 0.973, 8.224], [9.288, 8.666, 9.924], [3.138, 0.88, 8.547], [6.803, 7.678, 8.296], [1.872, 5.429, 5.47], [10.202, 9.527, 8.928], [5.679, 7.827, 7.127], [1.844, 0.728, 12.966], [5.149, 3.364, 6.197], [10.038, 2.383, 5.803], [9.385, 9.998, 7.647], [8.171, 4.303, 7.625], [5.798, 0.552, 6.642], [4.4, 2.292, 10.335], [9.48, 3.697, 8.373], [8.848, 3.365, 5.263], [10.173, 1.953, 11.764], [4.233, 8.568, 6.932], [7.878, 9.43, 10.292], [9.068, 2.864, 9.69], [7.244, 10.468, 6.262], [8.555, 5.945, 5.493], [9.135, 7.288, 6.212], [2.987, 3.716, 12.208], [4.485, 1.934, 8.75], [8.223, 7.359, 7.571], [0.26, 7.228, 6.39], [1.817, 6.752, 6.425], [8.934, 8.699, 5.411], [9.458, 1.466, 10.432], [1.007, 1.303, 23.3], [5.259, 4.837, 19.641], [3.602, 3.053, 22.216], [0.067, 8.2, 19.644], [8.85, 6.553, 22.192], [3.912, 3.071, 20.113], [2.485, 4.802, 21.92], [9.026, 6.796, 16.354], [7.73, 4.804, 21.908], [2.605, 3.11, 18.475], [4.972, 3.057, 23.689], [7.414, 10.047, 23.726], [6.266, 1.302, 23.312], [9.138, 10.065, 20.146], [3.602, 6.555, 22.213], [8.121, 2.719, 18.223], [8.848, 10.053, 22.191], [2.159, 3.051, 23.737], [6.452, 10.012, 20.048], [1.169, 6.473, 19.959], [9.117, 8.506, 18.235], [6.267, 4.803, 23.309], [10.217, 3.053, 23.667], [1.011, 4.8, 23.302], [3.456, 0.061, 15.772], [6.654, 8.504, 18.09], [1.232, 9.965, 19.501], [5.012, 1.309, 21.73], [5.012, 8.303, 21.729], [7.416, 6.553, 23.723], [2.157, 6.553, 23.729], [3.942, 10.131, 19.984], [7.731, 8.302, 21.905], [10.259, 1.306, 21.711], [6.403, 3.219, 19.328], [9.167, 2.867, 19.965], [10.26, 8.307, 21.712], [6.673, 5.45, 16.953], [3.833, 3.073, 15.557], [6.268, 8.3, 23.307], [7.868, 6.67, 18.147], [7.415, 3.054, 23.725], [1.011, 8.304, 23.3], [3.874, 6.601, 19.984], [3.6, 10.056, 22.212], [4.971, 10.056, 23.684], [3.641, 8.476, 18.048], [2.156, 10.054, 23.733], [2.673, 10.316, 17.971], [9.114, 6.572, 19.978], [5.296, 1.302, 19.601], [9.296, 0.902, 18.105], [10.218, 6.554, 23.667], [4.971, 6.555, 23.689], [1.191, 3.043, 19.941], [5.143, 8.364, 19.538], [10.132, 3.76, 13.958], [2.601, 6.454, 18.276], [3.902, 1.448, 18.144], [10.483, 4.813, 19.579], [8.848, 3.054, 22.192], [0.128, 1.212, 19.648], [2.484, 1.305, 21.917], [10.259, 4.801, 21.714], [4.009, 4.705, 18.071], [2.486, 8.307, 21.919], [5.01, 4.808, 21.729], [1.0, 7.648, 17.821], [10.215, 10.059, 23.666], [7.73, 1.302, 21.914], [9.226, 9.574, 15.751], [10.27, 0.908, 16.179], [6.369, 6.494, 19.596], [3.191, 6.487, 16.356], [8.603, 4.778, 15.562], [0.683, 7.871, 14.916], [4.808, 5.108, 15.72], [1.118, 9.857, 16.65], [0.324, 1.932, 13.467], [9.332, 6.199, 13.507], [9.554, 8.412, 13.581], [8.918, 4.736, 18.179], [7.764, 9.962, 18.724], [4.288, 1.71, 13.119], [10.252, 8.237, 16.49], [9.654, 0.893, 14.197], [8.923, 2.706, 16.379], [1.334, 1.903, 15.15], [4.244, 6.948, 14.029], [2.804, 8.354, 15.301], [1.319, 1.581, 17.892], [3.238, 1.597, 14.74], [1.4, 4.739, 18.049], [6.82, 1.038, 18.159]]}, "structure_after_r2SCAN": {"cell_angstrom": [10.5, 10.5, 29.0], "elements": "O O O O O Si Si O O O O O O O Si O O Si O O O Si Si Si Si O O Si O O O Si O Si O O O O O O O Si O O O Si O Si O O Si Si O O Si O Si O O Si Si O O O Si O Si O O Si O Si Hf Hf Hf Hf Hf O O O O Hf O O Hf O Hf Hf Hf O O O O Hf O Hf O O O O O O O O O O O O O O O Hf Hf O Hf O Hf O O O Hf O Hf O O O O Hf O Hf O Hf Hf Hf O O O O O O O O O Hf O O Dy O Dy O Ti O Dy O Ti O Ti O O O O Dy O Ti O O", "tags": "1110111100111110000111101000101100000110110110000100000100101100011000012121212121222121221112221112222122112112122122121111221111112122122122111111111111111111111111", "positions_angstrom": [[3.02, 8.636, 12.936], [2.552, 9.776, 10.608], [2.348, 4.564, 9.925], [6.349, 4.383, 5.745], [6.896, 9.149, 9.033], [3.766, 7.205, 12.526], [2.11, 4.766, 11.496], [4.812, 7.522, 11.341], [3.03, 7.819, 6.098], [0.044, 4.913, 8.476], [10.504, 0.474, 9.654], [8.357, 3.998, 12.158], [8.126, 0.468, 10.655], [6.799, 6.047, 12.181], [1.957, 9.648, 12.112], [4.617, 9.996, 6.266], [5.6, 1.878, 5.752], [1.66, 4.864, 8.532], [2.139, 3.711, 7.5], [2.617, 6.213, 11.966], [7.295, 8.484, 11.523], [6.902, 4.51, 12.69], [2.602, 9.832, 8.995], [7.954, 4.515, 6.01], [6.364, 7.157, 11.132], [3.749, 8.804, 8.446], [10.024, 2.492, 7.431], [2.183, 3.877, 5.879], [5.648, 3.723, 12.054], [4.959, 3.397, 7.825], [0.524, 8.944, 12.189], [9.786, 4.556, 12.751], [3.728, 3.622, 5.449], [8.817, 10.15, 6.146], [9.662, 0.844, 5.414], [1.021, 2.878, 5.284], [1.15, 9.013, 8.444], [6.834, 4.428, 14.314], [6.569, 6.694, 9.576], [2.187, 6.271, 7.937], [0.509, 4.698, 11.704], [4.372, 2.726, 11.928], [5.723, 0.973, 8.224], [9.289, 8.664, 9.926], [3.132, 0.885, 8.561], [6.803, 7.678, 8.296], [1.872, 5.429, 5.47], [10.202, 9.527, 8.928], [5.679, 7.827, 7.127], [1.974, 0.561, 12.907], [5.149, 3.364, 6.197], [10.038, 2.383, 5.803], [9.385, 9.998, 7.647], [8.171, 4.303, 7.625], [5.798, 0.552, 6.642], [4.463, 2.238, 10.352], [9.48, 3.697, 8.373], [8.848, 3.365, 5.263], [10.199, 1.863, 11.767], [4.233, 8.568, 6.932], [7.87, 9.408, 10.296], [9.086, 2.856, 9.697], [7.244, 10.468, 6.262], [8.555, 5.945, 5.493], [9.135, 7.288, 6.212], [2.966, 3.575, 12.188], [4.489, 1.928, 8.752], [8.223, 7.359, 7.571], [0.26, 7.228, 6.39], [1.817, 6.752, 6.425], [8.934, 8.699, 5.411], [9.457, 1.444, 10.422], [1.364, 0.914, 23.204], [5.606, 4.465, 19.54], [3.959, 2.664, 22.119], [0.39, 7.835, 19.553], [9.207, 6.164, 22.096], [4.245, 2.699, 19.987], [2.842, 4.413, 21.823], [9.268, 6.42, 16.32], [8.087, 4.415, 21.811], [2.963, 2.734, 18.285], [5.329, 2.668, 23.592], [7.772, 9.658, 23.629], [6.624, 0.912, 23.215], [9.468, 9.689, 20.052], [3.96, 6.166, 22.116], [8.42, 2.355, 18.159], [9.205, 9.664, 22.095], [2.516, 2.662, 23.64], [6.774, 9.624, 19.975], [1.5, 6.105, 19.868], [9.422, 8.135, 18.167], [6.624, 4.414, 23.212], [10.574, 2.664, 23.571], [1.368, 4.411, 23.206], [3.622, -0.226, 15.689], [6.965, 8.115, 18.019], [1.541, 9.591, 19.411], [5.369, 0.92, 21.633], [5.369, 7.914, 21.632], [7.773, 6.164, 23.626], [2.514, 6.164, 23.632], [4.267, 9.737, 19.911], [8.088, 7.913, 21.808], [10.616, 0.917, 21.614], [6.732, 2.829, 19.282], [9.508, 2.492, 19.886], [10.617, 7.918, 21.616], [6.93, 4.994, 17.025], [3.872, 2.732, 15.831], [6.625, 7.911, 23.21], [8.183, 6.284, 18.132], [7.772, 2.665, 23.628], [1.368, 7.915, 23.203], [4.206, 6.233, 19.893], [3.957, 9.667, 22.115], [5.328, 9.667, 23.587], [3.95, 8.117, 17.935], [2.513, 9.665, 23.636], [2.955, 9.942, 17.882], [9.453, 6.185, 19.887], [5.612, 0.925, 19.516], [9.601, 0.551, 18.029], [10.575, 6.165, 23.57], [5.328, 6.166, 23.592], [1.542, 2.667, 19.801], [5.459, 7.986, 19.447], [10.257, 3.517, 13.927], [2.905, 6.088, 18.208], [4.226, 1.025, 18.069], [10.836, 4.419, 19.477], [9.205, 2.665, 22.096], [0.467, 0.864, 19.55], [2.841, 0.916, 21.821], [10.616, 4.412, 21.618], [4.328, 4.38, 17.991], [2.843, 7.918, 21.822], [5.367, 4.419, 21.633], [1.298, 7.278, 17.721], [10.572, 9.67, 23.569], [8.088, 0.913, 21.817], [9.47, 9.194, 15.663], [10.492, 0.535, 16.101], [6.703, 6.134, 19.58], [3.447, 6.127, 16.276], [8.768, 4.439, 15.524], [0.9, 7.499, 14.831], [5.014, 4.716, 15.762], [1.348, 9.484, 16.562], [0.447, 1.702, 13.414], [9.408, 5.93, 13.514], [9.717, 8.125, 13.576], [9.261, 4.348, 18.095], [8.076, 9.586, 18.656], [4.383, 1.688, 13.171], [10.511, 7.855, 16.422], [9.847, 0.579, 14.133], [9.119, 2.334, 16.29], [1.477, 1.643, 15.12], [4.352, 6.726, 13.931], [3.01, 8.011, 15.261], [1.638, 1.194, 17.791], [3.349, 1.348, 14.768], [1.729, 4.376, 17.947], [7.128, 0.657, 18.094]]}, "notes_on_the_results": {"known_limit": "Where our DFT code holds a lanthanide's 4f shell in the core, it uses pslibrary's PAW files with an added f projector. That projector was set by agreement with VASP, so a repeat in VASP isn't wholly independent. "}, "run_times": ["melt and quench of 2 cells with the learned potential PET-MAD, 64 runs (166 atoms): 2,446 to 5,198 s each on 4 vCPUs (AMD EPYC, Intel Xeon).", "r²SCAN relaxation in our DFT code, 127 runs (166 atoms): 114 to 1,018 s each on 16 vCPUs (AMD EPYC, Intel Xeon).", "HSE06 single point in our DFT code, 4 runs (166 atoms): 541 to 1,932 s each on 16 vCPUs (AMD EPYC, Intel Xeon)."]}